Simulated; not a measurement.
{"formula": "CaFe2P2", "space_group": "I4/mmm", "property": "band gap", "method": {"name": "HSE06, without phonons or spin–orbit coupling", "program": "dft", "known_error": "In our tests HSE06 closed several narrow gaps, of up to 0.3 eV, and an optical one of 0.75 eV. A zero can also be false where the real crystal has a lower symmetry."}, "notes": ["The run keeps the crystal's symmetry, so it could miss a gap that needs orbitals or charges to order.", "The remaining notes are on the crystal's structure and ground state.", "In square sheets of Fe in tetrahedra, r²SCAN gives moments that are too large, and often a gap. Real crystals with such sheets are mostly metals, with smaller moments or, as in FeSe and LiFeAs, no magnetic order.", "r²SCAN can give a metal moments that are too large, or that the real one lacks, and can choose the wrong order."], "caution": "The crystal's structure or ground state is in some doubt; see the notes after the results.", "values": {"band_gap_eV": 0.0}, "structure": {"cell": {"a": 3.791, "c": 11.154}, "sites": [["Ca", "2a", 0, 0, 0], ["Fe", "4d", 0, 0.5, 0.25], ["P", "4e", 0, 0, 0.3602]], "relaxed_in": "r²SCAN", "starting_structure": "a measured one from the Crystallography Open Database"}, "ground_state": {"method": "r²SCAN", "program": "dft", "energy_above_hull_meV_per_atom": 0, "band_gap_eV": 0.0, "magnetic_order": "antiferromagnetic"}, "notes_on_the_results": {"notes": ["The valence and conduction bands overlap, by at least 0.46 eV.", "The remaining notes are on the crystal's structure and ground state.", "Its volume ends 8% larger and its cell's c ends 12% longer than in the measured structure from which it began, which is beyond the usual error.", "In its magnetic order, a distortion strains the crystal by up to 1.3%, which is averaged out in the structure that is given."]}, "run_times": {"this_property": ["HSE06 single point with band energies (10 atoms, 90 k-points, bands at 12 k-points, spin-polarised): 8.3 min on 16 vCPUs (Intel Xeon).", "HSE06 single point (10 atoms, 90 k-points, spin-polarised): 2.1 min on 16 vCPUs (AMD EPYC).", "Together these used 2.8 vCPU-hours."]}}